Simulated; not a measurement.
{"formula": "Ce2PuN3", "space_group": "Immm", "property": "magnetic ground state among collinear orders", "method": {"name": "r²SCAN", "program": "dft", "known_error": "On compounds of Ce, Yb and the actinides in our tests, it told rightly whether a magnet has a net moment or is an antiferromagnet in 29 of 41, and gave moments to 30 of 43 that have no magnetic order."}, "notes": ["The moments are spins alone, and a site's is that within a sphere whose radius is about 0.4 of its atom's shortest bond.", "A label such as N1 counts that element's sites, in the structure's order.", "The values with spin–orbit coupling rest on a further run, with no atom moved and the spins started along c. All the others leave it out. A small change in an actinide's spin doesn't show that the coupling matters little.", "r²SCAN leaves the 4f electron of trivalent Ce at the Fermi level, which can make an insulator a metal. A partly filled 4f shell has several states in r²SCAN, and a calculation can end in one that is up to 0.1 eV per atom above the lowest.", "A partly filled 5f shell has several states in r²SCAN, and a calculation can end in one that is up to 0.1 eV per atom above the lowest, with another gap and another ranking of the magnetic orders. In our tests, r²SCAN's volumes for metals with moments on plutonium ran from 6% too small to 10% too large.", "The moments on plutonium are the spins alone, without the orbital moment, which opposes the spin and is usually as large or larger. The real moments on plutonium, and their order, may be quite different, and in many such metals they vanish. With five 5f electrons plutonium's real moment is about 1 μB at most, and with six it is zero, so a larger spin here doesn't mean a larger real moment.", "DFT can miss strong correlation in the 5f bands of plutonium, so the real states at the Fermi level may be quite different.", "r²SCAN can give a metal moments that are too large, or that the real one lacks, and can choose the wrong order.", "The moment on Ce is the spin alone, without the orbital moment, which opposes the spin and is usually larger."], "caution": "Some of these results are doubtful; see the notes after them.", "values": {"magnetic_order": "antiferromagnetic", "kind_of_order_is_decided_in_this_method": true, "net_moment_μB_per_formula_unit": 0.0, "site_moments_μB": {"Ce": [0.51, -0.51], "Pu": [4.28, -4.28], "N1": [0.13, -0.13], "N2": [0.08, -0.08]}, "with_spin_orbit": {"sizes_of_spin_moments_μB": {"Ce": 0.49, "Pu": 4.05}}, "without_it_on_the_same_k_points": {"sizes_of_spin_moments_μB": {"Ce": 0.51, "Pu": 4.28}}, "list_of_orders": [{"order": "the ground state's order (spins opposed in none of the Pu–Pu pairs at 3.55 Å, none at 5.04 Å, none at 6.16 Å, all at 6.17 Å, 4/7 of the Ce–Ce pairs at 3.56 Å, none of the Ce–Pu pairs at 3.56 Å and all at 3.57 Å)", "energy_meV_per_magnetic_atom": -10.9}, {"order": "parallel spins", "energy_meV_per_magnetic_atom": 0}, {"order": "spins opposed in none of the Pu–Pu pairs at 3.55 Å, all at 5.04 Å, all at 6.16 Å, half at 6.17 Å, 3/7 of the Ce–Ce pairs at 3.56 Å, half of the Ce–Pu pairs at 3.56 Å and none at 3.57 Å", "energy_meV_per_magnetic_atom": 3.1}]}, "structure": {"cell": {"a": 3.554, "b": 5.036, "c": 10.687}, "sites": [["Ce", "4i", 0, 0, 0.3336], ["Pu", "2a", 0, 0, 0], ["N", "2d", 0.5, 0, 0.5], ["N", "4j", 0.5, 0, 0.1643]], "relaxed_in": "r²SCAN", "starting_structure": "a calculated one from the Alexandria database"}, "ground_state": {"method": "r²SCAN", "program": "dft", "energy_above_hull_meV_per_atom": 10}, "notes_on_the_results": {"notes": ["By their coarse meshes of k-points, the list's energies can be several meV off.", "Pu spins are parallel out to 5.04 Å, and opposed in 2/3 of the Pu–Pu pairs at 6.17 Å and in none at 7.11 Å. Ce spins are opposed in 4/7 of the Ce–Ce pairs at 3.56 Å and in none at 5.03 Å. The spins form (001) layers 1.8 Å apart, three up and three down. The pairs of Pu spins that N bridges at over 140° are Pu–N–Pu at 5.04 Å (180°), all parallel.", "This is the lowest state found from 11 collinear starts. The list's distances and energies, per Ce or Pu atom, are from rougher runs with fewer k-points, on the structure relaxed from parallel spins. With the two compared states relaxed and with the full k-points, this state lies 10.1 meV per Ce or Pu atom below parallel spins. The list leaves out further states, from +27 up."]}}